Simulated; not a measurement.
{"material": "amorphous Si₅₃N₂₆H₁₃O₈ at 2.185 g/cm³", "family": "covalent amorphous films", "design": {"base": "Si", "second": "N", "second_percent": 26, "third": "H", "third_percent": 13, "fourth": "O", "fourth_percent": 8, "packing": 85}, "nominal_atomic_percent": {"H": 13.0, "N": 26.0, "O": 8.0, "Si": 53.0}, "method": "One cell of this glass, which learned potentials quenched from the melt and DFT then relaxed. One cell's values scatter about the glass's. Springs hindered gas molecules from forming while it was hot, and O from bonding to C or H. The density is an input. So fast a quench leaves far more dangling bonds than a real film has, and the composition may really crystallise or unmix. VASP then calculated the cells in r²SCAN+rVV10 at one k-point, without spin. A cell counts as relaxed if no force is over 0.15 eV/Å. A learned potential proposes how the ions follow a strain or a field, and directions in which it slides are pinned. That can leave one cell's modulus a fifth too high. The moduli are Voigt's averages, an upper bound. Neighbours are counted within 0.4 Å of the sum of their covalent radii but not across four-membered rings, and their means are over the atoms other than hydrogen. The mean bond length averages each kind of bond's median, and leaves out bonds to hydrogen. The formation energy is from the elements' crystals and molecules, whose runs had their own cutoff and k-meshes, with no correction. The electrons' responses are plain r²SCAN's. The spectrum is of independent electrons on a finer mesh, with the empty bands raised by HSE06's shift. The index is at 633 nm, from ε∞ in a finite field, with that spectrum's dispersion. A defect's absorption can pull a cell's index below √ε∞.", "check_against_measurements": {"summary": "Against measurements on deposited films, at their measured densities, this method's mean error, and its root-mean-square error in a change, were: Young's modulus 15% high and 31% (9 cases, and 4 with no value); index 31% high and 76% (10 cases, and 7 with no value); dielectric constant κ 4% low and 23% (13 cases, and 1 with no value). Over amorphous materials of all sorts, they were 1% high and 2% for 50 bond lengths, and 1% high and 13% for 53 coordination numbers. The index did no better than predicting no change. No formation energy or thermal conductivity was compared.", "properties": {"Young's modulus": {"bar": "missed, with an error in a change of 31%, against a bar of 22% and 143% for predicting no change", "least_change_taken_as_resolved": "37%"}, "dielectric constant κ": {"bar": "missed, with an error in a change of 23%, against a bar of 15% and 40% for predicting no change", "least_change_taken_as_resolved": "27%"}, "mean bond length": {"bar": "missed, with an error in a change of 2.7% among films, against a bar of 2% and 22% for predicting no change", "least_change_taken_as_resolved": "4%"}, "mean coordination number": {"bar": "missed, with an error in a change of 13% (15% among films), against a bar of 10% and 69% for predicting no change", "least_change_taken_as_resolved": "17%"}}, "failed": {"refractive index": "an error in a change of 76%, against a bar of 3.5% and 18% for predicting no change"}}, "atoms_in_the_cell": {"H": 15, "N": 29, "O": 9, "Si": 59}, "density_g_per_cm3": 2.185, "youngs_modulus_gpa": 96.425, "mean_coordination": 3.474, "mean_bond_length_angstrom": 1.957, "formation_energy_ev_per_atom": -0.686, "pressure_gpa": -0.193, "static_dielectric_constant": 13.387, "refractive_index": 2.745, "bulk_modulus_gpa": 63.666, "shear_modulus_gpa": 38.645, "electronic_dielectric_constant": 8.093, "hse06_gap_between_levels_at_gamma_ev": 0.574, "failures": [], "structure_from_the_learned_potential": {"cubic_cell_side_angstrom": 11.909, "positions_angstrom": {"H": [[7.116, 1.946, 3.588], [7.399, 6.022, 9.213], [3.085, 8.116, 11.585], [1.025, 0.505, 7.502], [2.372, 3.277, 8.007], [3.317, 11.057, 7.635], [1.328, 3.135, 4.836], [0.736, 9.164, 3.011], [3.7, 2.71, 6.127], [5.838, 3.761, 5.849], [2.331, 3.216, 2.519], [6.155, 5.994, 5.896], [11.765, 2.624, 1.128], [11.596, 3.151, 2.81], [0.403, 1.006, 3.203]], "N": [[11.736, 10.145, 7.165], [9.645, 7.253, 8.84], [3.883, 1.144, 2.118], [9.956, 9.592, 4.586], [6.207, 6.912, 5.461], [10.842, 8.0, 11.41], [2.155, 8.769, 6.962], [4.307, 9.691, 5.592], [5.608, 11.787, 4.306], [11.114, 0.356, 5.599], [1.403, 0.814, 3.181], [11.495, 7.32, 6.496], [8.878, 10.393, 7.134], [6.191, 11.299, 7.091], [7.157, 9.507, 5.318], [8.998, 7.414, 5.99], [2.358, 6.221, 5.941], [7.134, 8.403, 7.907], [0.442, 8.049, 9.057], [3.248, 10.549, 3.197], [9.888, 10.126, 1.707], [8.37, 0.119, 4.919], [10.255, 0.234, 3.063], [7.519, 11.619, 2.232], [0.862, 5.491, 8.153], [0.851, 5.892, 10.922], [1.854, 11.129, 5.477], [0.458, 10.123, 3.184], [10.258, 9.893, 9.436]], "O": [[7.983, 4.816, 1.162], [6.651, 6.399, 2.758], [1.469, 5.827, 3.452], [2.608, 8.095, 4.023], [11.086, 7.287, 3.849], [10.323, 5.265, 0.003], [4.193, 6.009, 3.869], [5.119, 8.411, 3.37], [0.075, 6.737, 1.501]], "Si": [[10.783, 8.298, 9.718], [9.714, 9.163, 0.301], [6.523, 4.8, 10.025], [3.8, 3.869, 10.812], [7.764, 7.964, 11.737], [7.225, 11.045, 10.139], [5.163, 5.663, 11.727], [3.825, 9.166, 4.0], [3.722, 1.51, 10.604], [1.159, 3.833, 8.673], [6.257, 1.108, 7.587], [9.89, 6.599, 7.263], [5.958, 1.122, 9.866], [9.487, 4.198, 0.967], [5.582, 6.91, 3.849], [0.747, 5.764, 6.464], [10.324, 10.739, 7.95], [9.923, 0.934, 4.648], [11.835, 6.117, 2.983], [4.99, 2.988, 6.803], [1.47, 4.175, 10.927], [10.348, 1.063, 8.553], [11.347, 2.856, 7.609], [2.271, 1.792, 2.091], [7.954, 7.543, 9.239], [8.321, 2.26, 8.179], [7.594, 2.721, 10.354], [0.128, 3.635, 5.571], [0.463, 11.6, 6.386], [10.887, 1.037, 10.826], [3.202, 7.407, 6.915], [10.368, 8.005, 5.115], [4.75, 1.022, 0.609], [0.53, 8.647, 7.44], [9.166, 11.817, 1.734], [1.709, 11.144, 3.751], [6.973, 6.08, 1.175], [10.698, 10.432, 3.207], [1.32, 6.587, 9.402], [9.805, 3.324, 4.949], [0.844, 2.143, 0.126], [10.569, 4.202, 2.996], [7.348, 8.004, 6.17], [11.454, 6.46, 11.902], [4.418, 7.815, 10.982], [9.439, 4.182, 7.126], [7.342, 10.225, 7.971], [9.158, 1.973, 0.13], [2.924, 10.25, 6.477], [6.081, 9.512, 11.528], [4.532, 11.637, 2.908], [3.718, 6.669, 9.021], [6.088, 11.149, 1.315], [7.156, 0.477, 3.758], [8.662, 10.416, 5.443], [5.792, 10.598, 5.574], [4.669, 4.494, 8.69], [9.627, 10.888, 10.716], [2.683, 6.477, 4.279]]}}, "structure_relaxed_by_dft": {"cubic_cell_side_angstrom": 11.909, "positions_angstrom": {"H": [[7.119, 2.002, 3.587], [7.341, 6.069, 9.134], [3.116, 8.14, 11.604], [1.044, 0.523, 7.495], [2.433, 3.227, 8.088], [3.334, 11.084, 7.656], [1.361, 3.135, 4.804], [0.73, 9.151, 3.115], [3.677, 2.63, 6.149], [5.773, 3.766, 5.839], [2.335, 3.223, 2.432], [6.127, 6.033, 5.925], [11.695, 2.588, 1.145], [11.633, 3.22, 2.797], [0.408, 1.001, 3.187]], "N": [[11.758, 10.137, 7.166], [9.64, 7.271, 8.85], [3.882, 1.127, 2.053], [9.969, 9.608, 4.57], [6.296, 6.906, 5.429], [10.834, 8.005, 11.417], [2.202, 8.764, 6.985], [4.32, 9.771, 5.58], [5.629, 11.811, 4.274], [11.115, 0.344, 5.607], [1.413, 0.815, 3.172], [11.509, 7.305, 6.521], [8.902, 10.434, 7.119], [6.237, 11.341, 7.068], [7.173, 9.539, 5.316], [9.03, 7.449, 6.011], [2.331, 6.207, 5.937], [7.16, 8.448, 7.901], [0.449, 8.018, 9.057], [3.262, 10.553, 3.182], [9.877, 10.164, 1.679], [8.386, 0.145, 4.887], [10.277, 0.258, 3.05], [7.52, 11.677, 2.208], [0.881, 5.435, 8.168], [0.778, 5.837, 10.922], [1.858, 11.116, 5.474], [0.468, 10.131, 3.17], [10.295, 9.901, 9.44]], "O": [[7.931, 4.789, 1.202], [6.655, 6.441, 2.744], [1.496, 5.843, 3.425], [2.611, 8.111, 4.024], [11.13, 7.321, 3.869], [10.227, 5.295, 11.895], [4.209, 6.031, 3.867], [5.137, 8.442, 3.39], [0.014, 6.694, 1.506]], "Si": [[10.793, 8.295, 9.72], [9.671, 9.134, 0.304], [6.416, 4.676, 10.11], [3.785, 3.835, 10.858], [7.733, 7.922, 11.727], [7.239, 11.052, 10.141], [5.1, 5.665, 11.765], [3.833, 9.181, 4.02], [3.644, 1.417, 10.528], [1.195, 3.784, 8.709], [6.278, 1.127, 7.609], [9.916, 6.616, 7.278], [5.908, 1.076, 9.88], [9.452, 4.221, 0.983], [5.596, 6.934, 3.86], [0.76, 5.744, 6.485], [10.35, 10.734, 7.946], [9.948, 0.949, 4.64], [11.846, 6.119, 3.012], [4.963, 2.97, 6.816], [1.447, 4.153, 10.961], [10.329, 1.074, 8.537], [11.398, 2.836, 7.616], [2.262, 1.781, 2.055], [7.926, 7.524, 9.235], [8.319, 2.306, 8.217], [7.541, 2.655, 10.424], [0.172, 3.604, 5.57], [0.48, 11.602, 6.387], [10.823, 1.053, 10.824], [3.31, 7.392, 6.871], [10.393, 8.03, 5.129], [4.678, 0.925, 0.516], [0.582, 8.641, 7.448], [9.181, 11.861, 1.726], [1.728, 11.144, 3.75], [6.925, 6.067, 1.17], [10.708, 10.446, 3.184], [1.319, 6.554, 9.414], [9.854, 3.32, 4.944], [0.78, 2.117, 0.143], [10.558, 4.228, 2.991], [7.368, 8.03, 6.16], [11.408, 6.448, 11.902], [4.403, 7.772, 10.937], [9.507, 4.182, 7.148], [7.37, 10.245, 7.952], [9.132, 2.003, 0.165], [2.945, 10.258, 6.496], [6.081, 9.514, 11.509], [4.545, 11.639, 2.889], [3.651, 6.605, 9.022], [6.117, 11.143, 1.289], [7.163, 0.527, 3.748], [8.678, 10.441, 5.425], [5.804, 10.634, 5.555], [4.614, 4.452, 8.71], [9.612, 10.871, 10.707], [2.694, 6.488, 4.302]]}}, "run_times": ["melt and quenches on learned NEPs in LAMMPS, and an anneal on PET-MAD-S 1.6, 6 runs (106 to 112 atoms): 5,525 to 6,458 s each on 4 vCPUs (AMD EPYC).", "r²SCAN+rVV10 relaxation in VASP, 6 runs (106 to 112 atoms): 562 to 1,104 s each on 16 vCPUs (AMD EPYC, Intel Xeon).", "r²SCAN response to a field in VASP, 4 runs (107 to 112 atoms): 725 to 2,804 s each on 16 vCPUs (AMD EPYC, Intel Xeon).", "r²SCAN response to a field in VASP (again, by damped steps, as the Born charges had missed their sum rule), 3 runs (107 to 109 atoms): 2,035 to 4,123 s each on 16 vCPUs (AMD EPYC, Intel Xeon).", "r²SCAN+rVV10 force constants in VASP, 4 runs (107 to 112 atoms): 887 to 996 s each on 16 vCPUs (AMD EPYC).", "r²SCAN+rVV10 elastic constants in VASP, 6 runs (106 to 112 atoms): 732 to 2,238 s each on 16 vCPUs (AMD EPYC, Intel Xeon).", "HSE06 levels in VASP, 4 runs (107 to 112 atoms): 95 to 158 s each on 16 vCPUs (AMD EPYC, Intel Xeon).", "r²SCAN optical spectrum in VASP, 4 runs (107 to 112 atoms): 383 to 828 s each on 16 vCPUs (AMD EPYC, Intel Xeon)."]}